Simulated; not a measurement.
{"formula": "Ba2Pt9Ga16", "space_group": "Immm", "property": "relaxed structure and formation energy", "method": {"name": "r²SCAN", "program": "our DFT code", "known_error": "On alloys and other crystals with few anions or none in our tests, it missed measured formation enthalpies by 0.05 eV per atom and volumes by 1.5% on average. Its competing phases and elements may have used any of our builds. Put on one zero, their energies agreed within 0.13 meV per atom in nine of ten, but about one magnetic run in fifty ended in another state."}, "notes": ["A learned potential took the relaxation's first steps, and DFT finished it. No distortion of lower symmetry was looked for, except any that an order of spins or orbitals brings, so the crystal may be unstable against one.", "The values with spin–orbit coupling rest on a further run, with no atom moved. All the others leave it out. In our tests on six compounds, our DFT code and VASP differed by 0.01 eV per atom on average in the coupling's effect on the formation energy.", "The hull is built from a list of measured and predicted phases of these elements, in the same method. Most of those were relaxed by a learned potential and then loosely by DFT, which in a few left the potential's cell as it was.", "In our tests the cohesive energies of 22 transition metals missed by 0.4 eV per atom on average, and a compound carries its elements' errors in proportion.", "The states at the Fermi level are averaged over about 0.1 eV.", "A label such as Pt1 counts that element's sites, in the structure's order.", "The formation energy is relative to bcc Ba, fcc Pt and α-Ga.", "Our list of phases has no other structure of this formula, so none was compared."], "values": {"formation_energy_eV_per_atom": -0.713, "energy_above_hull_meV_per_atom": 5, "cohesive_energy_eV_per_atom": 4.44, "band_gap_eV": 0.0, "states_at_fermi_level_per_eV_per_atom": 0.36, "unenhanced_sommerfeld_coefficient_mJ_per_K2_per_mol_of_atoms": 0.84, "density_g_per_cm3": 10.83, "volume_Å3_per_atom": 17.87, "magnetic_order": "none", "formation_energy_with_spin_orbit_eV_per_atom": -0.697, "band_gap_with_spin_orbit_eV": 0.0, "states_at_fermi_level_with_spin_orbit_per_eV_per_atom": 0.35, "dimensions_of_bonding": 3, "is_polar": false, "nearest_neighbours_Å": {"Pt–Ga": 2.5, "Ba–Ga": 3.32}, "neighbours": {"Ba": "10 Ga at 3.32 to 3.52 Å and 6 Pt (4 at 3.46 and 2 at 3.49 Å)", "Pt1": "8 Ga (4 at 2.55 and 4 at 2.59 Å) [cube]", "Pt2": "8 Ga (2 at 2.50, 2 at 2.58 and 4 at 2.77 Å) and 2 Pt at 3.01 Å", "Pt3": "8 Ga (4 at 2.55, 2 at 2.64 and 2 at 2.91 Å) and 2 Ba at 3.49 Å", "Pt4": "7 Ga at 2.54 to 2.78 Å, 1 Pt at 3.01 Å and 2 Ba at 3.46 Å", "Ga1": "4 Pt (2 at 2.58 and 2 at 2.64 Å) and 7 Ga (1 at 2.79, 4 at 2.90 and 2 at 3.09 Å)", "Ga2 and Ga5": "4 Pt at 2.56 to 2.91 Å, 5 Ga at 2.90 to 3.12 Å and 2 Ba at 3.32 to 3.46 Å", "Ga3": "4 Pt (1 at 2.50, 1 at 2.54 and 2 at 2.55 Å), 5 Ga (4 at 2.90 and 1 at 2.93 Å) and 1 Ba at 3.37 Å", "Ga4": "5 Pt (1 at 2.55, 2 at 2.57 and 2 at 2.77 Å), 5 Ga at 2.75 to 3.09 Å and 1 Ba at 3.52 Å [2 more Ga at 3.47 Å]"}, "lowest_mixture_of_other_formulas": [{"formula": "PtGa2", "space_group": "Fm-3m", "share_of_atoms": 0.556, "formation_energy_eV_per_atom": -0.63, "structure_is_from": "the Materials Project"}, {"formula": "BaPt2Ga4", "space_group": "Pnma", "share_of_atoms": 0.259, "formation_energy_eV_per_atom": -0.76, "structure_is_by_analogy": true}, {"formula": "BaPt2Ga2", "space_group": "P2_1/c", "share_of_atoms": 0.185, "formation_energy_eV_per_atom": -0.92, "structure_is_from": "the Materials Project"}], "energy_above_that_mixture_meV_per_atom": 5}, "structure": {"cell": {"a": 4.143, "b": 12.634, "c": 18.435}, "sites": [["Ba", "4i", 0, 0, 0.2255], ["Pt", "2a", 0, 0, 0], ["Pt", "4h", 0, 0.2324, 0.5], ["Pt", "4j", 0.5, 0, 0.3781], ["Pt", "8l", 0, 0.3057, 0.3448], ["Ga", "4g", 0, 0.3896, 0], ["Ga", "4j", 0.5, 0, 0.0846], ["Ga", "8l", 0, 0.1159, 0.3902], ["Ga", "8l", 0, 0.1704, 0.0745], ["Ga", "8l", 0, 0.3047, 0.2059]], "relaxed_in": "r²SCAN", "before_relaxation": {"source": "a guess, made by putting other elements into another crystal's structure, and relaxing or resizing it with learned potentials", "space_group": "Immm", "cell": {"a": 4.176, "b": 12.607, "c": 18.354}, "sites": [["Ba", "4i", 0, 0, 0.2251], ["Pt", "2a", 0, 0, 0], ["Pt", "4h", 0, 0.2327, 0.5], ["Pt", "4j", 0.5, 0, 0.378], ["Pt", "8l", 0, 0.3047, 0.3457], ["Ga", "4g", 0, 0.3904, 0], ["Ga", "4j", 0.5, 0, 0.084], ["Ga", "8l", 0, 0.1141, 0.3906], ["Ga", "8l", 0, 0.1715, 0.0748], ["Ga", "8l", 0, 0.306, 0.2059]]}}, "notes_on_the_results": {"notes": ["The relaxed crystal is itself among the listed phases, one built by analogy with a form of Ce₂Pt₉Al₁₆.", "No lower state came from starting with parallel spins."]}, "run_times": {"relaxation_and_ground_state": ["The learned potential PET-MAD, first guess at the structure, which DFT may not use (27 atoms): 12 s on 4 vCPUs (Intel Xeon).", "Our DFT code, r²SCAN single point (27 atoms, 24 k-points, spin-polarised): 29 s on 4 vCPUs (AMD EPYC).", "Our DFT code, r²SCAN single point, 4 runs (27 atoms): from 16 s (81 k-points, light settings) to 33 s (192 k-points) on 16 vCPUs (Intel Xeon), summing to 1.8 min.", "Our DFT code, r²SCAN relaxation (27 atoms, 81 k-points, 5 steps): 19 s on 16 vCPUs (Intel Xeon).", "Our DFT code, r²SCAN single point with band energies (27 atoms, 144 k-points, bands at 99 k-points): 73 s on 16 vCPUs (Intel Xeon).", "Our DFT code, r²SCAN single point with density of states (27 atoms, 48 k-points, 384-point k-mesh for the density of states): 44 s on 16 vCPUs (Intel Xeon).", "Our DFT code, r²SCAN+SOC single point with density of states (27 atoms, 48 k-points, 384-point k-mesh for the density of states): 2.1 min on 16 vCPUs (Intel Xeon).", "Together these used 1.7 vCPU-hours."]}}